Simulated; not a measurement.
{"formula": "CdSnGeAsP", "space_group": "P1", "property": "surface energy and work function", "of": {"face": "(0 1 -2)", "terminations": ["Ge, with Sn at 0.25 Å beneath it as cut", "As, with P at 0.37 Å beneath it as cut"]}, "method": {"name": "r²SCAN on a slab", "program": "dft", "known_error": "In our r²SCAN tests, work functions were 0.2 eV too low on average and up to 0.7 (37 faces of 16 crystals), and five elements' mean surface energies within 21% of measurement; compounds' are untested."}, "notes": ["The surface stress is rough: in our test on one face of a metal, it went from 0.8 to 1.9 N/m with the mesh and the thickness.", "The cut breaks 2.6 Cd–As (2.75 Å), 2.6 Cd–Ge (2.71 Å) and 2.6 Sn–P (2.58 Å) bonds per nm², for the two new faces together.", "The slab's two sides differ, so its energy and stress are their means, and any pair of numbers is in the order of the terminations.", "The slab is bare and stoichiometric. A learned potential (PET-OMat) chose its cut and starting positions, from which r²SCAN relaxed it, with its middle held. A reconstruction may have been missed, and no other thickness was tried.", "The values leave out spin–orbit coupling."], "caution": "Some of these results are doubtful; see the notes after them.", "values": {"mean_surface_energy_J_per_m2": 0.5, "work_function_eV": [4.5, 5.16], "mean_tensile_surface_stress_averaged_over_directions_N_per_m": 1.1, "outer_atoms_move_out_from_slab_middle_A": [{"Ge": 0.24}, {"As": 0.14}]}, "structure": {"cell": {"a": 3.906, "b": 5.083, "c": 6.59, "alpha": 112.63, "beta": 90.16, "gamma": 91.12}, "sites": [["Cd", "1a", 0, 0, 0], ["Sn", "1a", 0.7587, 0.5155, 0.3243], ["Ge", "1a", 0.255, 0.2262, 0.7184], ["As", "1a", 0.2666, 0.8696, 0.3354], ["P", "1a", 0.7656, 0.5148, 0.7161]], "relaxed_in": "r²SCAN", "starting_structure": "a calculated one from the Alexandria database", "slab": {"atoms": 25, "thickness_A": 15.8, "surface_cell": {"a": 3.91, "b": 9.76, "gamma": 88.7}}}, "ground_state": {"method": "r²SCAN", "program": "dft", "energy_above_hull_meV_per_atom": 99, "magnetic_order": "none"}, "notes_on_the_results": {"notes": ["Relaxing moves Cd atoms by up to 1.1 Å, so the values are of a face that has rearranged, and may no longer end as it was cut.", "The remaining notes are on the crystal's structure and ground state.", "The ground state's bands, in r²SCAN, touch or overlap only slightly, and that functional can close a real gap."]}, "run_times": {"this_property": ["The learned potential PET-OMat, first guess at the structure, which DFT may not use (5 atoms): 9 s on 4 vCPUs (Intel Xeon).", "The learned potential PET-OMat, screening and relaxations of candidate slabs, 3 runs (at most 112 atoms): from 65 s (1 face) to 2.3 min (12 faces) on 16 vCPUs (AMD EPYC), summing to 4.5 min.", "r²SCAN relaxation in a fixed cell, 2 runs (40 k-points, cell with vacuum): 66 s (25 atoms, 6 steps) and 1.9 min (30 atoms, 8 steps) on 16 vCPUs (AMD EPYC).", "r²SCAN single point, 2 runs: 2.0 min (10 atoms, 924 k-points) and 4.9 min (25 atoms, 84 k-points, cell with vacuum) on 4 vCPUs.", "r²SCAN single point (5 atoms, 1,764 k-points): 49 s on 16 vCPUs (Intel Xeon).", "r²SCAN single point (30 atoms, 84 k-points, cell with vacuum): 6 s on one H100 GPU.", "r²SCAN relaxation in a fixed cell, 2 runs (cell with vacuum, 7 steps): 51 s (15 atoms, 60 k-points) and 91 s (30 atoms, 30 k-points) on 16 vCPUs (AMD EPYC).", "r²SCAN single point, 4 runs: from 32 s (5 atoms, 1,764 k-points) to 77 s (30 atoms, 63 k-points, cell with vacuum) on 16 vCPUs (AMD EPYC), summing to 3.2 min.", "Together these used 4.2 vCPU-hours and 6 s of an H100.", "These runs were for 4 cuts of its faces together."]}}